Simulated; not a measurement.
{"formula": "PdZn2Al6", "space_group": "Immm", "property": "relaxed structure and formation energy", "method": {"name": "r²SCAN", "program": "dft", "known_error": "On alloys and other crystals with few anions or none in our tests, it missed measured formation enthalpies by 0.05 eV per atom and volumes by 1.5% on average. Its competing phases and elements may have used any of our builds. Put on one zero, their energies agreed within 0.13 meV per atom in nine of ten, but about one magnetic run in fifty ended in another state."}, "notes": ["A learned potential took the relaxation's first steps, and DFT finished it. No distortion of lower symmetry was looked for, except any that an order of spins or orbitals brings, so the crystal may be unstable against one.", "The hull is built from a list of measured and predicted phases of these elements, in the same method. Most of those were relaxed by a learned potential and then loosely by DFT, which in a few left the potential's cell as it was.", "In our tests the cohesive energies of 22 transition metals missed by 0.4 eV per atom on average, and a compound carries its elements' errors in proportion.", "The states at the Fermi level are averaged over about 0.1 eV.", "A label such as Al1 counts that element's sites, in the structure's order.", "The formation energy is relative to fcc Pd (ferromagnetic in r²SCAN, unlike the real metal; the moments lower that metal by about 10 meV per Pd atom), hcp Zn and fcc Al.", "Our list of phases has no other structure of this formula, so none was compared."], "values": {"formation_energy_eV_per_atom": -0.233, "energy_above_hull_meV_per_atom": 0, "cohesive_energy_eV_per_atom": 3.41, "band_gap_eV": 0.0, "states_at_fermi_level_per_eV_per_atom": 0.26, "unenhanced_sommerfeld_coefficient_mJ_per_K2_per_mol_of_atoms": 0.6, "density_g_per_cm3": 4.3, "volume_Å3_per_atom": 17.14, "magnetic_order": "none", "dimensions_of_bonding": 3, "is_polar": false, "nearest_neighbours_Å": {"Pd–Al": 2.53, "Zn–Al": 2.56}, "neighbours": {"Pd": "8 Al (4 at 2.53 and 4 at 2.55 Å) [cube]", "Zn": "8 Al (4 at 2.56 and 4 at 2.57 Å) [cube]", "Al1": "2 Pd at 2.55 Å, 2 Zn at 2.57 Å and 6 Al (1 at 2.92, 4 at 2.93 and 1 at 2.98 Å)", "Al2": "1 Pd at 2.53 Å, 3 Zn (2 at 2.56 and 1 at 2.57 Å) and 6 Al (3 at 2.93, 1 at 2.97 and 2 at 2.99 Å)"}, "lowest_mixture_of_other_formulas": [{"formula": "PdZnAl4", "space_group": "I4_1/amd", "share_of_atoms": 0.667, "formation_energy_eV_per_atom": -0.348, "structure_is_by_analogy": true}, {"formula": "Al", "share_of_atoms": 0.222}, {"formula": "Zn", "share_of_atoms": 0.111}], "energy_above_that_mixture_meV_per_atom": -1}, "structure": {"cell": {"a": 4.169, "b": 5.902, "c": 12.537}, "sites": [["Pd", "2a", 0, 0, 0], ["Zn", "4i", 0, 0, 0.3325], ["Al", "4h", 0, 0.2525, 0.5], ["Al", "8l", 0, 0.248, 0.1645]], "relaxed_in": "r²SCAN", "before_relaxation": {"source": "a guess, made by putting other elements into another crystal's structure, and relaxing or resizing it with learned potentials", "space_group": "Immm", "cell": {"a": 4.176, "b": 5.917, "c": 12.509}, "sites": [["Pd", "2a", 0, 0, 0], ["Zn", "4i", 0, 0, 0.3321], ["Al", "4h", 0, 0.2543, 0.5], ["Al", "8l", 0, 0.2485, 0.1641]]}}, "notes_on_the_results": {"notes": ["The relaxed crystal is itself among the listed phases, one built by analogy with a form of PdAu₂Al₆.", "No lower state came from starting with parallel spins."]}, "run_times": {"relaxation_and_ground_state": ["The learned potential PET-MAD, first guess at the structure, which DFT may not use (9 atoms): 9 s on 4 vCPUs (Intel Xeon).", "r²SCAN single point, 5 runs (9 atoms): from 6 s (192 k-points, light settings) to 14 s (560 k-points) on 4 vCPUs (AMD EPYC), summing to 53 s.", "r²SCAN relaxation (9 atoms, 243 k-points, 5 steps): 9 s on 16 vCPUs (AMD EPYC).", "r²SCAN single point with band energies (9 atoms, 320 k-points, bands at 249 k-points): 11 s on 16 vCPUs (AMD EPYC).", "Together these used 9.5 vCPU-minutes."]}}